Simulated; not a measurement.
{"formula": "La3RuAg2", "space_group": "P2/m", "property": "optical response and colour of a metal", "method": {"name": "r²SCAN", "program": "dft", "known_error": "In our tests on 21 metals, its reflectance near 633 nm missed the measured one by 4 percentage points in the median, but by 19 to 28 in copper, TiN and AuAl₂, and in an earlier test by 38 in VN."}, "notes": ["The spectrum is that of independent particles, without local fields or spin–orbit coupling. The free electrons' damping isn't calculated, but taken as 0.1 eV. The transitions between bands are smeared by 0.1 eV, and their lifetimes, which would smooth peaks and dips, are left out.", "A reflectance is a flat surface's at normal incidence, and the colour is that of its mirror reflection in daylight. They and ε are means over polarisations. The film is free-standing and has that mean ε, and the sunlight is AM1.5G. The sphere is far smaller than the wavelength, and a value for a range is a mean over photon energy.", "r²SCAN puts the filled d bands of Ag too high, so any transitions from them begin too low, in a true metal by some tenths of an eV. r²SCAN misplaces the f levels of La, so the transitions from or to them are unreliable.", "The lowest plasmon is taken as the first energy at which ε₁ rises through zero with an ε₂ under 2, or under 5 if that zero is sharp. The strongest peak of energy loss can lie far higher. Over 8 eV ε₁ often grazes zero, so the plasmon can be many eV wide, and another zero could have counted. Its energy hasn't been tested against measurement."], "structure": {"cell": {"a": 5.303, "b": 7.629, "c": 8.071, "beta": 108.3}, "sites": [["La", "2i", 0, 0.2299, 0], ["La", "4o", 0.3202, 0.2273, 0.6464], ["Ru", "2m", 0.1186, 0, 0.3234], ["Ag", "1d", 0.5, 0, 0], ["Ag", "1e", 0.5, 0.5, 0], ["Ag", "2n", 0.1666, 0.5, 0.3211]], "relaxed_in": "r²SCAN", "starting_structure": "a calculated one from the Alexandria database"}, "values": {"unscreened_plasma_energy_of_free_electrons_eV": 3.64, "least_unscreened_plasma_energy_over_polarisations_eV": 3.5, "polarisation_of_plasmon_and_onset": "none, as they are those of the mean ε", "lowest_plasmon_eV": 10.91, "interband_onset_eV": null, "reflectance_percent": {"450 nm": 53, "550 nm": 57, "633 nm": 54, "650 nm": 54}, "permittivity_at_633_nm": {"ε1": 1.0, "ε2": 22}, "interband_ε2": {"0.5 eV": 69, "0.75 eV": 33, "1 eV": 21, "1.25 eV": 18, "1.5 eV": 20, "2 eV": 22, "3 eV": 11, "5 eV": 6.4}, "colour_CIELAB": {"L*": 80, "a*": -2, "b*": 3, "C*": 4}, "sunlight_absorbed_by_an_opaque_piece_percent": 42, "daylight_through_a_10_nm_film_percent": 22, "width_of_hyperbolic_range_eV": 0.0, "absorption_of_a_small_sphere_in_water_um2_per_um3": {"400 to 700 nm": 17, "700 to 1350 nm": 6.6}, "mean_interband_ε2_from_800_to_2500_nm": 28}, "ground_state": {"method": "r²SCAN", "program": "dft", "energy_above_hull_meV_per_atom": 57, "magnetic_order": "none"}, "notes_on_the_results": {"notes": ["The free electrons' plasma energy is 3.64 eV (3.8 at 34° from a, 3.5 along b and 3.5 at 16° from c). The mean ε₁ first rises through zero at 1.35 eV, but with an ε₂ of 19 that is too damped to count as a plasmon. The lowest zero that is sharp, or has little loss, is the plasmon at 10.91 eV.", "The mean ε₂ of the transitions between bands is already over 1 at 0.3 eV, the lowest energy that is looked at, so no onset is given. A clear window, in which it stays under 1 just above the plasmon, is looked for only where the plasmon lies under 5 eV.", "At 633 nm, by axis, ε is −0.45 + 22i at 38° from c, 0.23 + 19i at 20° from a and 3.4 + 24i along b. Depending on the polarisation, the reflectance runs from 52 to 56%, a contrast of 4 points.", "The absorption of a small sphere of it in water has no strong, clear peak between 0.5 and 5 eV, but rises to 74 μm² per μm³ by 5 eV. The sphere's plasmon needs ε₁ near −3.5 and a small ε₂.", "From 1.20 eV to 1.84 eV, ε₁ is negative for one polarisation and positive for another, and that is the widest of several such stretches. But to count as hyperbolic it has to be larger in size than ε₂ in both, and no such range is 0.05 eV wide. Within that stretch it comes nearest at 1.29 eV, where ε is −6.2 + 23i at 30° from c and 4.1 + 15i along b."]}, "run_times": {"this_property": ["r²SCAN single point with independent-particle optics (12 atoms, 192 k-points, 96-point k-mesh for the optics, 257 bands, k·p interpolation between the k-points): 73 s on 16 vCPUs (AMD EPYC)."]}}